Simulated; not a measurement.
{"formula": "PbMg(BO3)2", "space_group": "R-3", "property": "effective masses", "method": {"name": "r²SCAN without spin–orbit coupling or phonons, as the bare bands' conductivity masses, averaged over each edge's carriers at 300 K", "program": "The DFT code and BoltzTraP2 26.3.1", "known_error": "We have no test on bands as narrow as its holes', whose masses depend strongly on the functional, and whose real carriers often hop as small polarons, while in our tests the electrons' masses of 12 semiconductors were 8% off HSE06's."}, "notes": ["A carrier's mass is the harmonic mean over directions.", "The distance to the next band is the least at one k-point, among the states within 0.1 eV of the edge.", "Spin–orbit coupling on its heavy atoms can change the masses markedly.", "Coordinates of k are in the reciprocal axes of the conventional cell.", "The remaining notes are on the crystal's structure and ground state.", "The gap in r²SCAN is typically 20 to 30% too narrow, by our tests."], "values": {"electron_mass_mₑ": 0.95, "electron_masses_by_direction_mₑ": {"in the ab plane": 0.7, "along c": 3.2}, "electron_density_of_states_mass_mₑ": 1.1, "effective_density_of_conduction_states_at_300_K_per_cm3": 2.9e+19, "conduction_bottom_at": "Γ", "distance_to_the_next_conduction_band_eV": 4.86, "hole_mass_mₑ": 3.6, "hole_masses_by_direction_mₑ": {"in the ab plane": 2.5, "along c": 32}, "hole_density_of_states_mass_mₑ": 18, "effective_density_of_valence_states_at_300_K_per_cm3": 2e+21, "valence_top_at": "near k = (0.2, 0.36, 0.02)", "distance_to_the_next_valence_band_eV": 0.01}, "structure": {"cell": {"a": 4.799, "c": 15.261}, "sites": [["Pb", "3a", 0, 0, 0], ["Mg", "3b", 0, 0, 0.5], ["B", "6c", 0, 0, 0.2494], ["O", "18f", 0.0134, 0.2932, 0.249]], "relaxed_in": "r²SCAN", "starting_structure": "a calculated one, made by putting other elements into a structure from the Materials Project or the Crystallography Open Database and relaxing it with the learned potential PET-OMat"}, "ground_state": {"method": "r²SCAN", "program": "dft", "energy_above_hull_meV_per_atom": 0, "magnetic_order": "none"}, "run_times": {"this_property": ["r²SCAN single point with band energies, 2 runs (10 atoms, 100 k-points): 4 s (bands at 1 k-point) and 7 s (bands at 114 k-points) on 4 vCPUs (AMD EPYC).", "r²SCAN single point with band energies, 4 runs (10 atoms, 100 k-points): from 5 s (bands at 276 k-points) to 8 s (bands at 320 k-points) on 16 vCPUs (AMD EPYC), summing to 27 s.", "BoltzTraP2, band interpolation and Boltzmann transport (10 atoms, 3 bands, 645 irreducible k-points): 9 s on 4 vCPUs (Intel Xeon).", "Together these used 8.5 vCPU-minutes."]}}